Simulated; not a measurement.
{"formula": "BaMgAu4Ga2", "space_group": "R-3m", "property": "relaxed structure and formation energy", "method": {"name": "r²SCAN", "program": "dft", "known_error": "On alloys and other crystals with few anions or none in our tests, it missed measured formation enthalpies by 0.05 eV per atom and volumes by 1.5% on average. Its competing phases and elements may have used any of our builds. Put on one zero, their energies agreed within 0.13 meV per atom in nine of ten, but about one magnetic run in fifty ended in another state."}, "notes": ["A learned potential took the relaxation's first steps, and DFT finished it. No distortion of lower symmetry was looked for, except any that an order of spins or orbitals brings, so the crystal may be unstable against one.", "The values with spin–orbit coupling rest on a further run, with no atom moved. All the others leave it out.", "The hull is built from a list of measured and predicted phases of these elements, in the same method. Most of those were relaxed by a learned potential and then loosely by DFT, which in a few left the potential's cell as it was.", "In our tests the cohesive energies of 22 transition metals missed by 0.4 eV per atom on average, and a compound carries its elements' errors in proportion.", "The states at the Fermi level are averaged over about 0.1 eV.", "A label such as Au1 counts that element's sites, in the structure's order.", "The formation energy is relative to bcc Ba, hcp Mg, fcc Au and α-Ga.", "Our list of phases has no other structure of this formula, so none was compared."], "values": {"formation_energy_eV_per_atom": -0.486, "energy_above_hull_meV_per_atom": 110, "cohesive_energy_eV_per_atom": 3.38, "band_gap_eV": 0.0, "states_at_fermi_level_per_eV_per_atom": 0.39, "unenhanced_sommerfeld_coefficient_mJ_per_K2_per_mol_of_atoms": 0.92, "density_g_per_cm3": 10.61, "volume_Å3_per_atom": 21.31, "magnetic_order": "none", "formation_energy_with_spin_orbit_eV_per_atom": -0.49, "band_gap_with_spin_orbit_eV": 0.0, "states_at_fermi_level_with_spin_orbit_per_eV_per_atom": 0.41, "dimensions_of_bonding": 3, "is_polar": false, "nearest_neighbours_Å": {"Au–Ga": 2.67, "Mg–Au": 2.7, "Ba–Au": 3.37}, "neighbours": {"Ba": "6 Au at 3.37 Å and 6 Ga at 3.79 Å", "Mg": "8 Au (2 at 2.70 and 6 at 2.74 Å) [cube]", "Au1": "3 Mg at 2.74 Å, 4 Ga (3 at 2.89 and 1 at 2.93 Å) and 6 Au (3 at 3.10 and 3 at 3.20 Å)", "Au2": "3 Ga at 2.67 Å, 1 Mg at 2.70 Å, 3 Au at 3.20 Å and 3 Ba at 3.37 Å", "Ga": "7 Au (3 at 2.67, 3 at 2.89 and 1 at 2.93 Å), 3 Mg at 3.34 Å and 3 Ba at 3.79 Å"}, "lowest_mixture_of_other_formulas": [{"formula": "BaAu3Ga2", "space_group": "Cmcm", "share_of_atoms": 0.75, "formation_energy_eV_per_atom": -0.591, "structure_is_from": "Alexandria"}, {"formula": "MgAu", "space_group": "Pm-3m", "share_of_atoms": 0.25, "formation_energy_eV_per_atom": -0.61, "structure_is_from": "the Materials Project"}], "energy_above_that_mixture_meV_per_atom": 110}, "structure": {"cell": {"a": 4.508, "c": 29.063}, "sites": [["Ba", "3a", 0, 0, 0], ["Mg", "3b", 0, 0, 0.5], ["Au", "6c", 0, 0, 0.1377], ["Au", "6c", 0, 0, 0.4071], ["Ga", "6c", 0, 0, 0.2386]], "relaxed_in": "r²SCAN", "before_relaxation": {"source": "a calculated one from the Alexandria database", "space_group": "R-3m", "cell": {"a": 4.592, "c": 28.941}, "sites": [["Ba", "3a", 0, 0, 0], ["Mg", "3b", 0, 0, 0.5], ["Au", "6c", 0, 0, 0.1357], ["Au", "6c", 0, 0, 0.4061], ["Ga", "6c", 0, 0, 0.2384]]}}, "notes_on_the_results": {"notes": ["No lower state came from starting with parallel spins."]}, "run_times": {"relaxation_and_ground_state": ["The learned potential PET-MAD, first guess at the structure, which DFT may not use (8 atoms): 13 s on 4 vCPUs (Intel Xeon).", "r²SCAN single point, 5 runs (8 atoms): from 8 s (242 k-points, light settings) to 33 s (578 k-points) on 4 vCPUs (Intel Xeon), summing to 1.8 min.", "r²SCAN relaxation, 2 runs (8 atoms, 6 steps): 10 s (256 k-points) and 14 s (578 k-points) on 16 vCPUs (AMD EPYC).", "r²SCAN single point with band energies (8 atoms, 338 k-points, bands at 156 k-points): 8 s on 16 vCPUs (AMD EPYC).", "r²SCAN single point with density of states (8 atoms, 121 k-points, 968-point k-mesh for the density of states): 24 s on 4 vCPUs (Intel Xeon).", "r²SCAN+SOC single point with density of states (8 atoms, 121 k-points, 968-point k-mesh for the density of states): 18 s on 16 vCPUs (Intel Xeon).", "Together these used 23 vCPU-minutes."]}}